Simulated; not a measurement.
{"formula": "Cs2Ga6Ge3Te14", "space_group": "P-3m1", "property": "relaxed structure and formation energy", "method": {"name": "r²SCAN+rVV10", "program": "dft", "known_error": "On compounds with a large volume per atom in our tests, it missed measured formation enthalpies by 0.06 eV per atom and volumes by 1.7% on average. Its competing phases and elements may have used any of our builds. Put on one zero, their energies agreed within 0.13 meV per atom in nine of ten, but about one magnetic run in fifty ended in another state."}, "notes": ["A learned potential took the relaxation's first steps, and DFT finished it. No distortion of lower symmetry was looked for, except any that an order of spins or orbitals brings, so the crystal may be unstable against one.", "The values with spin–orbit coupling rest on a further run, with no atom moved. All the others leave it out.", "The hull is built from a list of measured and predicted phases of these elements, in the same method. Most of those were relaxed by a learned potential and then loosely by DFT, which in a few left the potential's cell as it was.", "A label such as Ge1 counts that element's sites, in the structure's order.", "The formation energy is relative to bcc Cs, α-Ga, diamond Ge and trigonal Te.", "Our list of phases has no other structure of this formula, so none was compared.", "Without spin–orbit coupling, a narrow gap in r²SCAN+rVV10 of a compound of Sb, Te, Hg or Tl can be too wide as well as too narrow."], "caution": "Some of these results are doubtful; see the notes after them.", "values": {"formation_energy_eV_per_atom": -0.5, "energy_above_hull_meV_per_atom": 0, "cohesive_energy_eV_per_atom": 3.18, "band_gap_eV": 0.65, "gap_is_direct": false, "least_direct_gap_eV": 0.79, "density_g_per_cm3": 5.26, "volume_Å3_per_atom": 33.94, "magnetic_order": "none", "formation_energy_with_spin_orbit_eV_per_atom": -0.494, "band_gap_with_spin_orbit_eV": 0.64, "least_direct_gap_with_spin_orbit_eV": 0.83, "dimensions_of_bonding": 3, "is_polar": false, "nearest_neighbours_Å": {"Ge–Ge": 2.43, "Ge–Te": 2.58, "Ga–Te": 2.61, "Cs–Te": 4.14}, "neighbours": {"Cs": "12 Te (6 at 4.14, 3 at 4.18 and 3 at 4.35 Å) [CsTe₁₂ anticuboctahedron]", "Ga": "4 Te (1 at 2.61, 2 at 2.62 and 1 at 2.67 Å) [GaTe₄ tetrahedron, angles 103 to 116°]", "Ge1": "6 Te at 3.02 Å [GeTe₆ octahedron]", "Ge2": "1 Ge at 2.43 Å and 3 Te at 2.58 Å [GeTe₃, with angles of 115°]", "Te1": "3 Ga at 2.67 Å", "Te2": "2 Ga at 2.62 Å (100° apart), 1 Ge at 3.02 Å and 1 Cs at 4.18 Å", "Te3": "1 Ge at 2.58 Å, 1 Ga at 2.61 Å (Ge–Te–Ga 98°) and 3 Cs (2 at 4.14 and 1 at 4.35 Å)"}, "shortest_distances_of_other_pairs_Å": {"Ga–Ge": 3.62}, "lowest_mixture_of_other_formulas": [{"formula": "CsGaTe2", "space_group": "C2/c", "share_of_atoms": 0.32, "formation_energy_eV_per_atom": -0.895, "structure_is_from": "the Materials Project"}, {"formula": "Ga2Te3", "space_group": "Cc", "share_of_atoms": 0.3, "formation_energy_eV_per_atom": -0.382, "structure_is_from": "the Materials Project"}, {"formula": "GeTe", "space_group": "R-3m", "share_of_atoms": 0.24, "formation_energy_eV_per_atom": -0.069, "structure_is_from": "Alexandria"}, {"formula": "Ga2Te5", "space_group": "I4/m", "share_of_atoms": 0.14, "formation_energy_eV_per_atom": -0.288, "structure_is_from": "the Materials Project"}], "energy_above_that_mixture_meV_per_atom": -42}, "measured": ["Measured at an unlisted temperature: a = 8.247 Å and c = 14.273 Å (Zhang et al., Inorganic Chemistry, 2012; COD 4329623). The relaxed volume is 0.9% larger. In the measured cell, the relaxed fractional coordinates put every atom within 0.06 Å of its measured place.", "Measured: density 5.309 g/cm³ (trigonal, calculated from lattice parameters).", "Measured: density 5.309 g/cm³ (trigonal, X-ray density).", "Measured: volume 33.63 Å³/atom (293 K, diffraction)."], "structure": {"cell": {"a": 8.272, "c": 14.318}, "sites": [["Cs", "2d", "1/3", "2/3", 0.3641], ["Ga", "6i", 0.162, 0.838, 0.8055], ["Ge", "1a", 0, 0, 0], ["Ge", "2c", 0, 0, 0.4151], ["Te", "2d", "1/3", "2/3", 0.8788], ["Te", "6i", 0.1726, 0.8274, 0.1206], ["Te", "6i", 0.1756, 0.8244, 0.6241]], "relaxed_in": "r²SCAN+rVV10", "before_relaxation": {"source": "a measured one from the Crystallography Open Database", "space_group": "P-3m1", "cell": {"a": 8.247, "c": 14.273}, "sites": [["Cs", "2d", "1/3", "2/3", 0.368], ["Ga", "6i", 0.162, 0.838, 0.806], ["Ge", "1a", 0, 0, 0], ["Ge", "2c", 0, 0, 0.4148], ["Te", "2d", "1/3", "2/3", 0.8797], ["Te", "6i", 0.1735, 0.8265, 0.1209], ["Te", "6i", 0.1754, 0.8246, 0.6243]]}}, "notes_on_the_results": {"notes": ["With a gap as narrow as this crystal's, r²SCAN+rVV10 can put the wrong valley lowest, as it does in Ge.", "Through its 4 Te, Ga shares an edge with 1 Ge, and corners with 4 Ga (Ga–Te–Ga 100 to 106°) and 1 Ge. Through its 6 Te, Ge1 shares edges with 6 Ga. Through its 3 Te, Ge2 shares corners with 3 Ga. That count leaves out Cs.", "The relaxed crystal is itself among the listed phases, and the Materials Project or the COD lists a sample in its space group.", "No moments survive from a start with parallel spins.", "The band gap is indirect, from K to Γ. The least direct gap lies at Γ."]}, "run_times": {"relaxation_and_ground_state": ["r²SCAN+rVV10 single point, 3 runs (25 atoms): from 44 s (75 k-points) to 1.9 min (18 k-points) on 4 vCPUs, summing to 3.6 min.", "r²SCAN+rVV10 relaxation (25 atoms, 36 k-points, 9 steps): 6 s on one H100 GPU.", "r²SCAN+rVV10 single point with band energies, 2 runs (25 atoms, 36 k-points): 19 s (bands at 16 k-points) and 44 s (bands at 47 k-points) on 16 vCPUs (Intel Xeon).", "r²SCAN+rVV10+SOC single point with band energies (25 atoms, 18 k-points, bands at 8 k-points): 91 s on 4 vCPUs (AMD EPYC 9R45).", "Together these used 37 vCPU-minutes and 6 s of an H100."]}}